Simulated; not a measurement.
{"property": "adsorption energy beyond DFT", "adsorbate": "RuCp2", "adsorbate_name": "bis(cyclopentadienyl)ruthenium", "adsorbate_formula": "C10H10Ru", "surface": "bare W(110)", "series": ["Adsorption of compounds of Ru on bare W(110), changing the ligands", "Adsorption of the compounds MCp2 on bare W(110), changing the central atom M", "Adsorption of RuCp2 on the close-packed faces of bare metals, changing the metal", "Adsorption of RuCp2 on the metals, nitrides and oxides that meet in selective deposition, changing the surface"], "definition": "The energy of the slab with one adsorbate, less those of the relaxed clean slab and the free adsorbate, so that a negative one means binding. It has no zero-point, thermal or spin–orbit term.", "slab": "The slab was cut from the bulk crystal, with 4 atomic layers. The lowest 2 are held at the bulk's places. Its cell has 64 W, and one adsorbate on one side, which is 0.88 per nm².", "structures": "A value beyond DFT is from single points on r²SCAN+rVV10's lattice and structures, and not at its own minimum. The structure with the adsorbate is the lowest found in which it stays whole, from poses that learned potentials proposed. Its Ru is bonded to 4 W of the surface; 5 of its C are each bonded to 1 W of the surface; 1 of its C is bonded to 2 W of the surface. Within the adsorbate 4 Ru–C bonds opened.", "methods": {"RPA": "Exact exchange and the RPA's correlation on PBEsol's orbitals, with PAW, cutoffs of 570 eV for the orbitals and 200 eV for the response, and the DFT code's own corrections for that cutoff and for the mesh. It takes the whole slab, without spin, in a cell 24 Å high, with a shifted 2×2 mesh, and the free adsorbate in a box. The slab has Fermi–Dirac smearing of 0.1 eV.", "the functionals": "Plane-wave PAW DFT, with a dipole correction and Gaussian smearing of 0.2 eV, extrapolated to none. r²SCAN+rVV10 relaxed the slabs at a cutoff of 570 eV with a Γ-centred 3×3 mesh. rev-vdW-DF2 and vdW-DF2 each relaxed the lowest structure and its references again, with no search of its own (so a looser form may be lower in it) and with the slab scaled to its own lattice, at 510 eV (570 for vdW-DF2). The free adsorbate is in a box, at Γ with 0.01 eV of smearing, relaxed from a conformer that the learned potential OrbMol chose. The DFT code's cutoffs are the middle of a smooth edge, and its single points have its search for lower electronic states. The slab's runs have no spin, and that with the adsorbate was tested for a magnetic state."}, "known_errors": {"beyond DFT": "This sort of face and adsorbate is unchecked against measurements. Against 16 measured energies of NH₃ and small organic molecules on Cu, Ag, Au and Pt, RPA erred by 0.12 eV (18%) on average, and missed our marks for changes between like cases; r²SCAN+rVV10 erred by 0.22 eV (31%) in the same cases. In tests of convergence alone, a finer mesh or a higher response cutoff moved the RPA by 0.01 eV (1%) on average.", "the functionals": "Against 16 measured energies of NH₃ and small organic molecules on Cu, Ag, Au and Pt, r²SCAN+rVV10 failed our check. It missed them by 0.22 eV on average (31% of their mean), always binding too strongly, and changes between like cases by 0.22 eV (42%). The other methods' errors in the energies were 11% in rev-vdW-DF2, 34% in vdW-DF2 and 55% in RPBE (4 cases). None of those adsorbates had Ru. Against the RPA on its own structures, on Cu, Ru, Mo and TiN, r²SCAN+rVV10 bound molecules more strongly by 0.42 eV on average (44%, in 38 cases), and atoms and radicals by 0.45 eV (12%, in 17). rev-vdW-DF2 did so by 21% and 13%. In 70 random cases, two searches that were at least as thorough as this one differed by over 0.05 eV in five (by up to 1.2 eV, or about 50%), and in a sixth only one of them found a minimum with the molecule whole. So a lower structure is missed in a few per cent or more. In 25 cases, 1.3 to 2 times the area moved the energy by 0.02 eV on average (1%), and 0.19 at most. On ten metallic faces two more held layers moved CO's and O's energies by 0.06 eV on average (2%), and by 0.13 at most."}, "notes": ["A ligand has slipped or loosened, so that 6 of the molecule's 10 Ru–C bonds are still near a normal length."], "doubts": ["Some of these results are doubtful; see the notes after them."], "adsorption_energy_eV": {"RPA": -3.39, "r²SCAN+rVV10": -4.14, "rev-vdW-DF2": -3.69, "vdW-DF2": -2.08}, "agreement": "All the methods agree on the sign.", "structure": {"about": "In Å, from the slab's nearest atom, with z along the outward normal.", "cell_ang": [[10.951, 0.0, 0.0], [-3.65, 10.325, 0.0], [0.0, 0.0, 28.0]], "adsorbate": ["Ru 4.62 -1.30 1.85", "C 0.11 -0.13 2.09", "C 0.15 -1.60 1.90", "C 1.57 -2.07 2.00", "C 2.44 -0.84 2.17", "C 1.49 0.35 1.82", "H -0.50 0.32 2.87", "H -0.66 -2.18 2.35", "H 1.78 -2.91 2.66", "H 2.69 -0.63 3.21", "H 1.73 1.31 2.30", "C 5.24 -2.92 3.42", "C 4.65 -1.90 4.18", "C 5.39 -0.70 4.02", "C 6.47 -0.97 3.13", "C 6.36 -2.35 2.73", "H 4.92 -3.95 3.34", "H 3.75 -2.01 4.77", "H 5.18 0.26 4.48", "H 7.24 -0.28 2.84", "H 7.13 -2.92 2.20"], "nearest_atoms_of_the_slab": ["W 0.00 0.00 0.00", "W 0.93 -2.63 -0.08", "W 2.78 -0.03 -0.03", "W 6.38 -2.60 -0.03", "W 5.50 0.03 -0.07", "W 3.62 -2.68 -0.04", "W 1.82 2.53 -0.13", "W -1.84 -2.57 -0.14", "W 8.20 0.01 -0.14", "W 7.29 -5.18 -0.13", "W 1.82 -5.21 -0.14", "W -0.94 2.57 -0.12", "W 4.54 -5.22 -0.13"]}, "notes_on_the_results": {"doubts": ["The RPA's value includes a correction of +0.44 eV for its mesh, which may be too coarse.", "It counts as whole, but has 4 Ru–C bonds stretched by over 18%, and so has gone part of the way to a reaction."]}, "run_times": ["the RPA on PBEsol's orbitals, in the DFT code (85 atoms): 290 s on one H100.", "the RPA on PBEsol's orbitals, in the DFT code (64 atoms): 236 s on one H200.", "the RPA on PBEsol's orbitals, for the free adsorbate, in the DFT code (21 atoms): 56 s on one H200."]}